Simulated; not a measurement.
{"formula": "Pd6Zn5In", "space_group": "Cmmm", "property": "orbital make-up of the electronic states", "method": {"name": "r²SCAN, with Löwdin's projections of the states", "program": "our DFT code", "known_error": "In our tests on 61 crystals, our DFT code and VASP agreed within 0.05 eV on a centre and 1 point on a share nine times in ten, but another choice of orbitals often changes a share by 10 to 60% of itself, and typically moves a centre by 0.1 eV, or by 0.3 for an early metal's d and 0.7 for a metal's p."}, "notes": ["Our DFT code projects the states on free atoms' orbitals, made orthogonal by Löwdin's method, and our own script averages over energy, so counts and shares are approximate.", "A shell's centre is the mean energy of the middle 80% of its filled states, over all its element's atoms, and its marks are the means around their 10% and 90% points. Its count includes its share of the bonds, so a formally empty shell has one too.", "In our tests against measurement (in arXiv:1505.05245 and arXiv:2007.11150), r²SCAN put the d states of Zn and Cd 1.6 to 3.2 eV too high.", "Energies are from the Fermi level, and states are counted down to −12 eV, or −17 for Zn 3d, In 5s and In 5p. A shell may have gaps between its marks, so its centre is a mean and needn't be a level. Weight in a distant band can pull a mark far out, and the centre too.", "Densities of states are of both spins, and are converged to about 5%, except beside narrow peaks and in dips. Those at the Fermi level are averaged over about 0.1 eV, so beside a steep edge they take in its tail.", "These states are calculated without spin–orbit coupling, which would split In 5p."], "caution": "Some of these results are doubtful; see the notes after them.", "values": {"filled_shells": {"Pd 4d": {"electrons_per_atom": 9.5, "centre_eV": -3.39, "lower_mark_eV": -5.4, "upper_mark_eV": -2.1}, "Zn 3d": {"electrons_per_atom": 10.0, "centre_eV": -7.58, "lower_mark_eV": -7.9, "upper_mark_eV": -6.8}, "In 5s": {"electrons_per_atom": 1.3, "centre_eV": -6.55, "lower_mark_eV": -9.1, "upper_mark_eV": -1.5}, "In 5p": {"electrons_per_atom": 2.6, "centre_eV": -3.91, "lower_mark_eV": -7.4, "upper_mark_eV": -0.6}}, "states_at_the_fermi_level_per_eV_per_atom": 0.24, "mean_states_per_eV_per_atom_in_ranges_from_the_fermi_level": {"−1.5 to 0 eV": 0.26, "−0.3 to 0 eV": 0.22, "0 to 0.3 eV": 0.29, "0 to 1.5 eV": 0.3}, "shares_at_the_fermi_level_percent": {"Pd 4d": 29, "In 5p": 17, "In 5s": 2, "Zn 3d": 1, "the rest": 50}, "states_at_the_fermi_level_per_eV_per_atom_of_its_element": {"Pd 4d": 0.14, "Zn 3d": 0.006, "In 5s": 0.062, "In 5p": 0.5}}, "structure": {"cell": {"a": 4.082, "b": 12.293, "c": 6.951}, "sites": [["Pd", "4k", 0, 0, 0.2362], ["Pd", "8n", 0, 0.3314, 0.2418], ["Zn", "2b", 0.5, 0, 0], ["Zn", "4i", 0, 0.1669, 0], ["Zn", "4j", 0, 0.1723, 0.5], ["In", "2c", 0.5, 0, 0.5]], "relaxed_in": "r²SCAN", "starting_structure": "a calculated one from the Alexandria database"}, "ground_state": {"method": "r²SCAN", "program": "our DFT code", "energy_above_hull_meV_per_atom": 17, "magnetic_order": "none"}, "notes_on_the_results": {"notes": ["Within 1.5 eV of the Fermi level the density of states, per eV and atom and averaged over about 0.1 eV, is highest (0.38) at +0.40 eV. Within 1.5 eV of the Fermi level it is lowest (0.21) at −0.55 eV.", "The rest of the states lies in shells that aren't named, such as most elements' outer s, or in no orbital, as between the atoms. At the Fermi level it is so large that the named shells are a poor description. Most metals' empty p shells aren't projected on, so their neighbours' counts and shares take in part of that weight."]}, "run_times": {"this_property": ["Our DFT code, r²SCAN single point with density of states (12 atoms, 405 k-points, 2,890-point k-mesh for the density of states): 51 s on 16 vCPUs (AMD EPYC)."]}}